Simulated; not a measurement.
{"formula": "LaAuGa2", "space_group": "Cmcm", "property": "relaxed structure and formation energy", "method": {"name": "r²SCAN", "program": "our DFT code", "known_error": "On alloys and other crystals with few anions or none in our tests, it missed measured formation enthalpies by 0.05 eV per atom and volumes by 1.5% on average. Its competing phases and elements may have used any of our builds. Put on one zero, their energies agreed within 0.13 meV per atom in nine of ten, but about one magnetic run in fifty ended in another state."}, "notes": ["A learned potential took the relaxation's first steps, and DFT finished it. No distortion of lower symmetry was looked for, except any that an order of spins or orbitals brings, so the crystal may be unstable against one.", "The values with spin–orbit coupling rest on a further run, with no atom moved. All the others leave it out. In our tests on six compounds, our DFT code and VASP differed by 0.01 eV per atom on average in the coupling's effect on the formation energy.", "The hull is built from a list of measured and predicted phases of these elements, in the same method. Most of those were relaxed by a learned potential and then loosely by DFT, which in a few left the potential's cell as it was.", "In our tests the cohesive energies of 22 transition metals missed by 0.4 eV per atom on average, and a compound carries its elements' errors in proportion.", "The states at the Fermi level are averaged over about 0.1 eV.", "The formation energy is relative to double hcp La, fcc Au and α-Ga."], "values": {"formation_energy_eV_per_atom": -0.737, "energy_above_hull_meV_per_atom": 59, "cohesive_energy_eV_per_atom": 4.0, "band_gap_eV": 0.0, "states_at_fermi_level_per_eV_per_atom": 0.26, "unenhanced_sommerfeld_coefficient_mJ_per_K2_per_mol_of_atoms": 0.6, "density_g_per_cm3": 9.42, "volume_Å3_per_atom": 20.96, "magnetic_order": "none", "formation_energy_with_spin_orbit_eV_per_atom": -0.752, "band_gap_with_spin_orbit_eV": 0.0, "states_at_fermi_level_with_spin_orbit_per_eV_per_atom": 0.25, "dimensions_of_bonding": 3, "is_polar": false, "nearest_neighbours_Å": {"Ga–Ga": 2.61, "Au–Ga": 2.81, "La–Ga": 3.13}, "neighbours": {"La": "10 Ga (4 at 3.13, 2 at 3.25 and 4 at 3.55 Å), 5 Au (3 at 3.17 and 2 at 3.52 Å) and 2 La at 3.96 Å", "Au": "6 Ga (2 at 2.81 and 4 at 2.83 Å) and 5 La (3 at 3.17 and 2 at 3.52 Å)", "Ga": "2 Ga at 2.61 Å, 3 Au (1 at 2.81 and 2 at 2.83 Å) and 5 La (2 at 3.13, 1 at 3.25 and 2 at 3.55 Å)"}, "lowest_mixture_of_other_formulas": [{"formula": "La2Au3Ga5", "space_group": "Ibam", "share_of_atoms": 0.625, "formation_energy_eV_per_atom": -0.757, "structure_is_from": "Alexandria"}, {"formula": "LaGa2", "space_group": "P6/mmm", "share_of_atoms": 0.188, "formation_energy_eV_per_atom": -0.819, "structure_is_from": "the Materials Project"}, {"formula": "LaAuGa", "space_group": "Imm2", "share_of_atoms": 0.188, "formation_energy_eV_per_atom": -0.905, "structure_is_from": "Alexandria"}], "energy_above_that_mixture_meV_per_atom": 59}, "structure": {"cell": {"a": 4.73, "b": 10.566, "c": 6.71}, "sites": [["La", "4c", 0, 0.0999, 0.25], ["Au", "4c", 0, 0.8003, 0.25], ["Ga", "8f", 0, 0.3814, 0.0553]], "relaxed_in": "r²SCAN", "before_relaxation": {"source": "a calculated one from the Alexandria database", "space_group": "Cmcm", "cell": {"a": 4.746, "b": 10.624, "c": 6.781}, "sites": [["La", "4c", 0, 0.0998, 0.25], ["Au", "4c", 0, 0.8018, 0.25], ["Ga", "8f", 0, 0.3813, 0.0544]]}}, "notes_on_the_results": {"notes": ["Another structure of this formula, one from Alexandria in space group Cmcm too but with its atoms arranged differently, lies 50 meV per atom below the crystal. That structure has a formation energy of −0.787 eV per atom and 22.1 Å³ per atom, and is listed with 8 atoms in its primitive cell. On its own mesh of k-points, that structure's gap is zero in r²SCAN.", "No lower state came from starting with parallel spins.", "Its electrons could fill whole bands, but these overlap the next by at least 1.45 eV."]}, "run_times": {"relaxation_and_ground_state": ["The learned potential PET-MAD, first guess at the structure, which DFT may not use (8 atoms): 13 s on 4 vCPUs (AMD EPYC).", "Our DFT code, r²SCAN single point, 5 runs (8 atoms): from 10 s (192 k-points, light settings) to 26 s (576 k-points) on 4 vCPUs (Intel Xeon), summing to 1.8 min.", "Our DFT code, r²SCAN relaxation, 2 runs (8 atoms): 7 s (240 k-points, 6 steps) and 21 s (576 k-points, 4 steps) on 16 vCPUs.", "Our DFT code, r²SCAN single point with band energies (8 atoms, 300 k-points, bands at 262 k-points): 11 s on 16 vCPUs (AMD EPYC).", "Our DFT code, r²SCAN single point with density of states (8 atoms, 144 k-points, 1,152-point k-mesh for the density of states): 6 s on 16 vCPUs (AMD EPYC).", "Our DFT code, r²SCAN+SOC single point with density of states (8 atoms, 144 k-points, 1,152-point k-mesh for the density of states): 24 s on 16 vCPUs (AMD EPYC).", "Together these used 26 vCPU-minutes."]}}